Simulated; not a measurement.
{"title": "SbH₃(g) → SbH₂* + H*, at the two atoms of one dimer (bare As and bare As) on GaAs(001)-c(4×4)β", "sort": "dissociative adsorption", "process": "epitaxy on GaAs from the vapour, or its doping, pretreatment or contamination", "equation": "SbH₃(g) → SbH₂* + H*", "surface": "GaAs(001)-c(4×4)β: blocks of three As dimers on a whole layer of As. It is clean. The site is the two atoms of one dimer (As and As), which are bare. That dimer is the middle one of its block. In the equation, * marks a group on the surface.", "molecules": ["stibine"], "series": [{"series": "dissociative adsorption, as the reaction changes (crystal: GaAs; face: (001)-c(4×4)β; cover of the other sites: none; at the two atoms of one dimer (bare As and bare As))", "what_changes": "the reaction", "here": "SbH₃(g) → SbH₂* + H*"}, {"series": "dissociative adsorption, as the face changes (reaction: SbH₃(g) → SbH₂* + H*; crystal: GaAs; cover of the other sites: none)", "what_changes": "the face", "here": "(001)-c(4×4)β, at the two atoms of one dimer (bare As and bare As)"}], "method": {"slab": "The slab has 8 atomic layers, and was built at the bulk's r²SCAN+rVV10 lattice constants. Its lowest two layers are held, as is the underside's ending of H on three dangling bonds in four. The top's reconstruction and cover were chosen, and weren't tested against others. For this record DFT relaxed all but the 28 held atoms of the slab's 74 (Ga₂₄As₃₈H₁₂), in a periodic cell of 11.30 by 11.30 Å at 90° (1.28 nm²) that is 27.5 Å high.", "dft": "Plane-wave PAW DFT in our DFT code, with a cutoff of 510 eV (around which the plane waves fade out), a 2×2 mesh of k-points shifted from Γ by 0.5 and 0.5 of a step, Gaussian smearing of 0.02 eV and a dipole correction. Each gas is one molecule in a box, at the same cutoff. Structures were converged on r²SCAN+rVV10's own forces, to 0.03 eV/Å unless a doubt says otherwise, by our optimiser, in which a learned potential only chooses the next point. Each energy is then a single point with a search for lower electronic states, magnetic ones included. The values in HSE06-D3(BJ), rev-vdW-DF2 and RPBE are such single points on r²SCAN+rVV10's structures, and not those methods' own minima or saddles. RPBE has no dispersion term, so can put a state that dispersion binds, as it does a large adsorbed molecule, far too high.", "search": "Paths were searched with the potential PET-MAD (PET-MAD-S 1.6, learned from r²SCAN without spin), with D3(BJ) added. From 2 choices of reacting atoms it relaxed 112 poses with the bonds half made, tried to climb from 17 of them to saddles, and drove the bonds from 10 other starts, and found 4 paths, repeats included. 2 of the lowest paths were then tried in DFT. The record gives one that runs downhill from the gas if there is one, and otherwise the lowest, preferring those without side reactions. Each saddle has a negative curvature in DFT, and was followed down on both sides. A lower path, or another reaction altogether, may exist. Any barrier between the gas and the path's start wasn't searched for in DFT.", "zero_point_terms": "They are harmonic, from the vibrations of 10 atoms at and around the reacting bonds, with all the others held. Each is for r²SCAN+rVV10's own states, and needn't suit a method whose value is between others.", "warnings": "The optimiser's points go through the program's interface for dynamics, which can warn of a trajectory's energy whenever the search jumps to an unrelated structure. A real change of electronic state at a given structure shows against its single point, and is then listed as a doubt."}, "known_errors": ["This sort of step missed our check against measurements. Against 3 measured activation energies of hydrides' and HCl's sticking on Si(001) and Ge(001), with zero-point terms added and the lowest of our mechanisms for each, r²SCAN+rVV10 was off by 0.33 eV on average (98% of their mean size), and too low in each. On the same structures the error was 0.26 eV (77%) in HSE06-D3(BJ), 0.21 eV (62%) in rev-vdW-DF2, 0.19 eV (57%) in RPBE. An apparent activation energy of sticking is only a rough measure of the saddle's energy from the gas.", "In 94 random steps of this kind, a second search with two to four times the tries found a path more than 0.1 eV lower, or one with no barrier, in 6, where barriers averaged 1.0 eV. Six slower ones hadn't ended, and neither search can find a mechanism that wasn't among its routes.", "On our structures, mostly of non-metals, VASP's single points repeated 133 of r²SCAN+rVV10's barriers to 0.008 eV on average (1% of their mean size), and 159 reaction energies to 0.012 eV (1%). A finer k-mesh moved such values by under 0.01 eV on average (under 1%), and by 0.17 eV at most.", "Energies are electronic ones, extrapolated to no smearing, with no zero-point, thermal or entropy terms and no spin–orbit coupling. They hold for this slab and coverage, and the slab's size wasn't varied for this case."], "doubts": ["Some of these results are doubtful; see the notes after them."], "reacting_bonds": {"site_and_mechanism": "SbH₂ goes to a surface As atom and H to the other", "bonds_to_form": ["Sb75–As6", "H76–As4"], "bonds_to_break": ["Sb75–H76"], "bonds_free_to_break_or_stay": ["As4–As6"]}, "outcome": "One saddle was found on the path.", "values": [{"quantity": "barrier", "definition": "The energy of the saddle less that of the adsorbed complex. The path itself starts 0.11 eV above the latter, and no barrier between those two was calculated.", "eV": {"r²SCAN+rVV10": 1.37, "HSE06-D3(BJ)": 1.45, "rev-vdW-DF2": 1.25, "RPBE": 1.25}, "agreement": "The slab's 3 methods with dispersion span 0.20 eV, or 15% of r²SCAN+rVV10's value.", "zero_point_term_to_add_eV": {"r²SCAN+rVV10": -0.04}}, {"quantity": "saddle's energy from the gas", "definition": "The energy of the saddle less that of the reactants apart. It's negative where the saddle lies below the gas's level.", "eV": {"r²SCAN+rVV10": 1.05, "HSE06-D3(BJ)": 0.92, "rev-vdW-DF2": 0.97, "RPBE": 1.41}, "agreement": "The slab's 3 methods with dispersion agree on the sign, and span 0.13 eV, or 12% of r²SCAN+rVV10's value. RPBE, without dispersion, has the same sign as r²SCAN+rVV10.", "zero_point_term_to_add_eV": {"r²SCAN+rVV10": -0.01}}, {"quantity": "reverse barrier", "definition": "The energy of the saddle less that of the path's end.", "eV": {"r²SCAN+rVV10": 0.39, "HSE06-D3(BJ)": 0.44, "rev-vdW-DF2": 0.31, "RPBE": 0.31}, "agreement": "The slab's 3 methods with dispersion span 0.13 eV, or 33% of r²SCAN+rVV10's value.", "zero_point_term_to_add_eV": {"r²SCAN+rVV10": -0.06}}, {"quantity": "largest rise", "definition": "Each method's own largest rise from one state to a later one, between the reactants and the products, among the states that it calculated. In r²SCAN+rVV10 it's from the adsorbed complex to the saddle.", "eV": {"r²SCAN+rVV10": 1.37, "HSE06-D3(BJ)": 1.45, "rev-vdW-DF2": 1.25, "RPBE": 1.41}, "agreement": "The slab's 3 methods with dispersion span 0.20 eV, or 15% of r²SCAN+rVV10's value.", "zero_point_term_to_add_eV": {"r²SCAN+rVV10": -0.04}}, {"quantity": "adsorption energy", "definition": "The energy of the adsorbed complex less that of the reactants apart. It's negative where the gas binds, before it reacts. Only places near the reacting sites were searched.", "eV": {"r²SCAN+rVV10": -0.32, "HSE06-D3(BJ)": -0.53, "rev-vdW-DF2": -0.29, "RPBE": 0.15}, "agreement": "The slab's 3 methods with dispersion agree on the sign, and span 0.24 eV, or 75% of r²SCAN+rVV10's value. RPBE, without dispersion, has the opposite sign to r²SCAN+rVV10.", "zero_point_term_to_add_eV": {"r²SCAN+rVV10": 0.03}}, {"quantity": "reaction energy", "definition": "The energy of the path's end less that of the reactants apart. It's negative where the step releases energy. The product is the minimum in which this path ends, and may not be the lowest.", "eV": {"r²SCAN+rVV10": 0.66, "HSE06-D3(BJ)": 0.49, "rev-vdW-DF2": 0.66, "RPBE": 1.1}, "agreement": "The slab's 3 methods with dispersion agree on the sign, and span 0.17 eV, or 26% of r²SCAN+rVV10's value. RPBE, without dispersion, has the same sign as r²SCAN+rVV10.", "zero_point_term_to_add_eV": {"r²SCAN+rVV10": 0.05}}, {"quantity": "reaction energy to the lowest product found", "definition": "The same equation's energy, to the lowest product of a separate search over sites and conformers, which was built by rule and relaxed by DFT. No path to that product was calculated. This case's series take this value. Its route or site, before it relaxed: SbH₂ goes to a surface As atom and H to the other. In it As4 is bonded to H76, As10 and As11; As6 is bonded to As14, As12 and Sb75; Sb75 is bonded to H77, H78 and As6; H76 is bonded to As4.", "eV": {"r²SCAN+rVV10": -0.74, "HSE06-D3(BJ)": -1.01, "rev-vdW-DF2": -0.59, "RPBE": -0.04}, "agreement": "The slab's 3 methods with dispersion agree on the sign, and span 0.42 eV, or 57% of r²SCAN+rVV10's value. RPBE, without dispersion, has the same sign as r²SCAN+rVV10."}], "rate_constants": {"about": "log₁₀ of rates in s⁻¹ over one saddle at one site, by harmonic transition-state theory. Each takes its method's energies, and r²SCAN+rVV10's quantum vibrations of the atoms that the zero-point terms cover, with those under 50 cm⁻¹ raised to that. The spread is that of the methods with dispersion. It isn't the whole error, since tunnelling, other paths, anharmonic motion and the other atoms' entropy are left out. None is given where a barrier is too low for the theory, or from a molecule that the method binds by under 3kT. They haven't been checked against measurements, and aren't rates of growth or etching.", "tables": [{"of": "From the gas over the saddle. It's for a free site and an ideal gas at 1 Torr, and holds while adsorbed molecules mostly desorb again. None is given where they would mostly fill the site.", "rates": [{"celsius": 400, "log10_per_second": {"r²SCAN+rVV10": -5.3, "HSE06-D3(BJ)": -4.4, "rev-vdW-DF2": -4.7, "RPBE": -8.0}, "spread_in_decades": 0.9}, {"celsius": 550, "log10_per_second": {"r²SCAN+rVV10": -3.7, "HSE06-D3(BJ)": -3.0, "rev-vdW-DF2": -3.2, "RPBE": -5.9}, "spread_in_decades": 0.7}, {"celsius": 700, "log10_per_second": {"r²SCAN+rVV10": -2.6, "HSE06-D3(BJ)": -2.0, "rev-vdW-DF2": -2.2, "RPBE": -4.5}, "spread_in_decades": 0.6}]}, {"of": "From the adsorbed complex over the saddle. The molecule can desorb instead, so this doesn't rank gases by how readily they react.", "rates": [{"celsius": 400, "log10_per_second": {"r²SCAN+rVV10": 2.5, "HSE06-D3(BJ)": 1.9, "rev-vdW-DF2": 3.4, "RPBE": null}, "spread_in_decades": 1.5}, {"celsius": 550, "log10_per_second": {"r²SCAN+rVV10": 4.4, "HSE06-D3(BJ)": 3.8, "rev-vdW-DF2": 5.0, "RPBE": null}, "spread_in_decades": 1.2}, {"celsius": 700, "log10_per_second": {"r²SCAN+rVV10": 5.6, "HSE06-D3(BJ)": 5.2, "rev-vdW-DF2": 6.2, "RPBE": null}, "spread_in_decades": 1.0}]}, {"of": "Backwards from the path's end over the saddle.", "rates": [{"celsius": 400, "log10_per_second": {"r²SCAN+rVV10": 10.5, "HSE06-D3(BJ)": 10.2, "rev-vdW-DF2": 11.1, "RPBE": 11.2}, "spread_in_decades": 0.9}, {"celsius": 550, "log10_per_second": {"r²SCAN+rVV10": 11.0, "HSE06-D3(BJ)": 10.8, "rev-vdW-DF2": 11.5, "RPBE": 11.5}, "spread_in_decades": 0.7}, {"celsius": 700, "log10_per_second": {"r²SCAN+rVV10": 11.4, "HSE06-D3(BJ)": 11.1, "rev-vdW-DF2": 11.8, "RPBE": 11.8}, "spread_in_decades": 0.7}]}]}, "states": {"about": "All of these are r²SCAN+rVV10's, unless a key names another method. An atom's number is its place in the cell, and a bonded neighbour is any atom within about 1.3 times the sum of the covalent radii, which at a saddle can be a mere contact. Energies count from the surface before the step, with any arriving gas far away. An imaginary wavenumber is from DFT's curvature along a direction that the optimiser's model gave, so its size is a lower limit. Stiff vibrations are the harmonic ones above 1300 cm⁻¹, of the atoms around the reacting bonds alone. Bader's charges are left out where their basins were doubtful, and on a slab with covalent bonds between like atoms, where their signs can mislead. Löwdin's are on another scale, and are too positive by the electrons that their orbitals miss, as their mean shows. A slab's gap and edges are those of the whole thin slab at its k-points, surface states and underside included, so they aren't the material's own. Those points omit Γ, so they can overstate even the slab's gap, and serve only to compare states. Where a molecule has no bound empty level, its LUMO is a state of its box. The dipole is the whole cell's, and is positive where its positive end is on top.", "in_order": [{"state": "the surface before the step", "is": "a minimum", "lengths_Å": {"As4–As6": 2.57}, "bonded_neighbours_Å": {"As4": "As10 2.50, As11 2.50, As6 2.57", "As6": "As12 2.50, As14 2.50, As4 2.57"}, "loewdin_charges_e": {"As4": 0.08, "As6": 0.08, "mean of all atoms": 0.03}, "gap_eV": {"r²SCAN+rVV10": 1.23, "HSE06-D3(BJ)": 1.66}, "band_edges_from_the_vacuum_eV": {"r²SCAN+rVV10": {"highest_filled": -5.29, "lowest_empty": -4.06}, "HSE06-D3(BJ)": {"highest_filled": -5.51, "lowest_empty": -3.84}}, "dipole_e_Å": -0.42}, {"state": "the arriving gas", "is": "a molecule of SbH₃", "lengths_Å": {"Sb75–H76": 1.71}, "stiff_vibrations_per_cm": [1952, 1958, 1958], "bonded_neighbours_Å": {"Sb75": "H78 1.71, H77 1.71, H76 1.71", "H76": "Sb75 1.71"}, "loewdin_charges_e": {"Sb75": 0.31, "H76": -0.06, "mean of all atoms": 0.04}, "homo_lumo_gap_eV": {"r²SCAN+rVV10": 6.06, "HSE06-D3(BJ)": 6.45}}, {"state": "the adsorbed complex", "is": "a minimum off the path, the lowest that was found with the gas whole, which may lie at another site", "energy_eV": -0.32, "lengths_Å": {"Sb75–H76": 1.72, "Sb75–As8": 3.65, "Sb75–As6": 3.75}, "stiff_vibrations_per_cm": [1918, 1935, 1940], "bonded_neighbours_Å": {"As6": "As14 2.50, As12 2.50, As4 2.57", "As8": "Ga17 2.45, Ga16 2.45, As2 2.48", "Sb75": "H78 1.71, H77 1.71, H76 1.72", "H76": "Sb75 1.72"}, "loewdin_charges_e": {"As6": 0.07, "As8": -0.09, "Sb75": 0.3, "H76": -0.07, "mean of all atoms": 0.03}, "gap_eV": {"r²SCAN+rVV10": 1.22, "HSE06-D3(BJ)": 1.66}, "dipole_e_Å": -0.45}, {"state": "the path's start", "is": "a minimum", "energy_eV": -0.21, "lengths_Å": {"Sb75–As6": 4.73, "H76–As4": 3.17, "Sb75–H76": 1.72, "As4–As6": 2.57}}, {"state": "the saddle", "is": "a saddle", "energy_eV": 1.05, "lengths_Å": {"Sb75–As6": 3.16, "H76–As4": 1.55, "Sb75–H76": 2.49, "As4–As6": 2.53}, "angles_deg": {"H76–Sb75–As6": 64, "As4–As6–Sb75": 76, "Sb75–H76–As4": 120, "As6–As4–H76": 93}, "imaginary_wavenumber_per_cm": 439, "stiff_vibrations_per_cm": [1883, 1892, 1913], "bonded_neighbours_Å": {"As4": "H76 1.55, As10 2.49, As6 2.53, As11 2.61", "As6": "As12 2.49, As4 2.53, As14 2.66, Sb75 3.16", "Sb75": "H78 1.72, H77 1.72, As6 3.16", "H76": "As4 1.55"}, "loewdin_charges_e": {"As4": 0.26, "As6": 0.11, "Sb75": 0.13, "H76": 0.07, "mean of all atoms": 0.03}, "gap_eV": {"r²SCAN+rVV10": 0.86, "HSE06-D3(BJ)": 1.12}, "dipole_e_Å": -0.4}, {"state": "the path's end", "is": "a minimum", "energy_eV": 0.66, "lengths_Å": {"Sb75–As6": 2.76, "H76–As4": 1.51, "Sb75–H76": 3.51, "As4–As6": 2.5}, "stiff_vibrations_per_cm": [1879, 1928, 2186], "bonded_neighbours_Å": {"As4": "H76 1.51, As10 2.48, As6 2.50, As11 2.53", "As6": "As4 2.50, As12 2.51, Sb75 2.76", "Sb75": "H78 1.71, H77 1.73, As6 2.76", "H76": "As4 1.51"}, "loewdin_charges_e": {"As4": 0.31, "As6": 0.08, "Sb75": 0.26, "H76": 0.07, "mean of all atoms": 0.03}, "gap_eV": {"r²SCAN+rVV10": 0.74, "HSE06-D3(BJ)": 1.14}, "dipole_e_Å": -0.16, "other_bonds_since_the_reactants": "As6–As14 parted"}]}, "structures": {"about": "Positions in Å of the reacting groups and the atoms that hold them, with the vacuum along +z. The slab is periodic in its plane, so two bonded atoms may be printed a cell apart. The minima and saddles are r²SCAN+rVV10's.", "the path's start": "As4 6.18 6.21 16.73; As6 8.01 8.02 16.75; As10 7.17 4.41 15.29; As11 4.41 7.18 15.27; As12 9.80 7.06 15.29; As14 7.06 9.80 15.28; Sb75 8.27 4.81 20.22; H76 8.44 5.94 18.94; H77 7.44 5.98 21.17; H78 6.79 4.25 19.57", "the saddle": "As4 6.34 6.27 16.56; As6 8.18 7.95 16.93; As10 7.27 4.31 15.34; As11 4.29 7.23 15.27; As12 9.88 7.01 15.35; As14 7.09 9.78 15.34; Sb75 8.44 5.99 19.39; H76 6.35 5.81 18.04; H77 7.21 7.07 19.92; H78 7.40 4.64 19.68", "the path's end": "As4 6.26 6.10 16.46; As6 8.13 7.55 17.25; As10 7.26 4.18 15.26; As11 4.38 7.26 15.24; As12 9.84 6.91 15.52; As14 7.15 9.87 15.44; Sb75 8.70 6.01 19.46; H76 5.66 5.60 17.75; H77 7.34 6.88 20.05; H78 7.69 4.69 19.06"}, "notes_on_the_results": {"doubts": ["By the path's end, As6–As14 parted too. The equation doesn't show that, and the energies include it."]}, "run_times": ["relaxations with the learned potential PET-MAD and D3(BJ) (74 atoms): 26 s on 8 vCPUs (AMD EPYC).", "search for the step's paths with the learned potential PET-MAD and D3(BJ) (78 atoms): 1,408 s on 16 vCPUs (AMD EPYC).", "r²SCAN+rVV10 relaxation in our DFT code, with the learned potential PET-MAD choosing the steps, 11 runs (74 to 78 atoms): 61 to 980 s each on 16 vCPUs (AMD EPYC, Intel Xeon).", "r²SCAN+rVV10 single point in our DFT code, with a search for lower electronic states, 14 runs (74 to 78 atoms): 110 to 699 s each on 16 vCPUs (AMD EPYC, AMD EPYC 9755, Intel Xeon, Intel Xeon 6975P-C).", "r²SCAN+rVV10 relaxation of a molecule in our DFT code, with the learned potential PET-MAD choosing the steps (4 atoms): 17 s on 8 vCPUs (AMD EPYC).", "r²SCAN+rVV10 single point of a molecule in our DFT code, with a search for lower electronic states (4 atoms): 16 s on 8 vCPUs (AMD EPYC).", "r²SCAN+rVV10 search for saddles and their ends in our DFT code, with the learned potential PET-MAD choosing the steps (78 atoms): 2,374 s on 16 vCPUs (Intel Xeon).", "search for the lowest product with the learned potential PET-MAD and D3(BJ) (78 atoms): 177 s on 16 vCPUs (Intel Xeon).", "rev-vdW-DF2 single point in our DFT code, with a search for lower electronic states, 2 runs (74 to 78 atoms): 126 to 330 s each on 16 vCPUs (AMD EPYC 9755, Intel Xeon 6975P-C).", "RPBE single point in our DFT code, with a search for lower electronic states, 2 runs (74 to 78 atoms): 60 to 81 s each on 16 vCPUs (AMD EPYC).", "HSE06-D3(BJ) single point in our DFT code, with a search for lower electronic states (78 atoms): 29 s on one H100.", "ωB97M-V single point in our DFT code, with a search for lower electronic states (78 atoms): 63 s on one H100.", "rev-vdW-DF2 single point of a molecule in our DFT code, with a search for lower electronic states (4 atoms): 13 s on 8 vCPUs (AMD EPYC).", "RPBE single point of a molecule in our DFT code, with a search for lower electronic states (4 atoms): 8 s on 8 vCPUs (AMD EPYC).", "HSE06-D3(BJ) single point of a molecule in our DFT code, with a search for lower electronic states (4 atoms): 15 s on 8 vCPUs (AMD EPYC).", "HSE06-D3(BJ) single point in our DFT code, with a search for lower electronic states (74 atoms): 681 s on 16 vCPUs (AMD EPYC).", "rev-vdW-DF2 single points on 3 structures in our DFT code, with a search for lower electronic states (78 atoms): 365 s on 16 vCPUs (AMD EPYC).", "RPBE single points on 3 structures in our DFT code, with a search for lower electronic states (78 atoms): 477 s on 16 vCPUs (Intel Xeon).", "HSE06-D3(BJ) single points on 3 structures in our DFT code, with a search for lower electronic states (78 atoms): 86 s on one H100.", "r²SCAN+rVV10 force constants by finite differences in our DFT code, 4 runs (74 to 78 atoms): 542 to 2,951 s each on 16 vCPUs (AMD EPYC, Intel Xeon).", "r²SCAN+rVV10 force constants by finite differences in our DFT code (4 atoms): 52 s on 8 vCPUs (AMD EPYC)."]}